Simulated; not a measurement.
{"formula": "Y6Pt13Al4", "space_group": "Im-3m", "property": "relaxed structure and formation energy", "method": {"name": "r²SCAN", "program": "our DFT code", "known_error": "On alloys and other crystals with few anions or none in our tests, it missed measured formation enthalpies by 0.05 eV per atom and volumes by 1.5% on average. Its competing phases and elements may have used one too. Put on one zero, their energies agreed within 0.13 meV per atom in nine of ten, but about one magnetic run in fifty ended in another state."}, "notes": ["A learned potential took the relaxation's first steps, and DFT finished it. No distortion of lower symmetry was looked for, except any that an order of spins or orbitals brings, so the crystal may be unstable against one.", "The values with spin–orbit coupling rest on a further run, with no atom moved. All the others leave it out. In our tests on six compounds, our DFT code and VASP differed by 0.01 eV per atom on average in the coupling's effect on the formation energy.", "The hull is built from a list of measured and predicted phases of these elements, in the same method. Most of those were relaxed by a learned potential and then loosely by DFT, which in a few left the potential's cell as it was.", "In our tests the cohesive energies of 22 transition metals missed by 0.4 eV per atom on average, and a compound carries its elements' errors in proportion.", "The states at the Fermi level are averaged over about 0.1 eV.", "A label such as Pt1 counts that element's sites, in the structure's order.", "The formation energy is relative to hcp Y (ferromagnetic in r²SCAN, unlike the real metal; the moments lower it by about 40 meV per atom), fcc Pt and fcc Al.", "Our list of phases has no other structure of this formula, so none was compared."], "values": {"formation_energy_eV_per_atom": -1.282, "energy_above_hull_meV_per_atom": 0, "cohesive_energy_eV_per_atom": 6.19, "band_gap_eV": 0.0, "states_at_fermi_level_per_eV_per_atom": 0.27, "unenhanced_sommerfeld_coefficient_mJ_per_K2_per_mol_of_atoms": 0.63, "density_g_per_cm3": 12.36, "volume_Å3_per_atom": 18.56, "magnetic_order": "none", "formation_energy_with_spin_orbit_eV_per_atom": -1.256, "band_gap_with_spin_orbit_eV": 0.0, "states_at_fermi_level_with_spin_orbit_per_eV_per_atom": 0.27, "dimensions_of_bonding": 3, "is_polar": false, "nearest_neighbours_Å": {"Pt–Al": 2.55, "Y–Pt": 2.85}, "neighbours": {"Y": "9 Pt (1 at 2.85, 4 at 3.05 and 4 at 3.06 Å)", "Pt1": "6 Y at 2.85 Å [octahedron]", "Pt2": "2 Al at 2.55 Å, 4 Pt at 2.75 Å and 4 Y (2 at 3.05 and 2 at 3.06 Å)", "Al": "6 Pt at 2.55 Å"}, "shortest_distances_of_other_pairs_Å": {"Y–Al": 3.39, "Y–Y": 3.78}, "lowest_mixture_of_other_formulas": [{"formula": "YPt3Al2", "space_group": "P6_3/mmc", "share_of_atoms": 0.522, "formation_energy_eV_per_atom": -1.257, "structure_is_from": "OQMD"}, {"formula": "YPt2", "space_group": "Cmcm", "share_of_atoms": 0.326, "formation_energy_eV_per_atom": -1.216, "structure_is_from": "our own calculations"}, {"formula": "Y3Pt4", "space_group": "R-3", "share_of_atoms": 0.152, "formation_energy_eV_per_atom": -1.296, "structure_is_by_analogy": true}], "energy_above_that_mixture_meV_per_atom": -32}, "measured": ["Measured at an unlisted temperature: a = 9.442 Å (Salamakha et al., Dalton Transactions, 2023; COD 7712749). The relaxed volume is 1.4% larger. In the measured cell, the relaxed fractional coordinates put every atom within 0.03 Å of its measured place.", "Measured: volume 18.30 Å³/atom (293 K, diffraction)."], "structure": {"cell": {"a": 9.486}, "sites": [["Y", "12e", 0.3005, 0, 0], ["Pt", "2a", 0, 0, 0], ["Pt", "24h", 0, 0.3204, 0.3204], ["Al", "8c", 0.25, 0.25, 0.25]], "relaxed_in": "r²SCAN", "before_relaxation": {"source": "a measured one from the Crystallography Open Database", "space_group": "Im-3m", "cell": {"a": 9.442}, "sites": [["Y", "12e", 0.3004, 0, 0], ["Pt", "2a", 0, 0, 0], ["Pt", "24h", 0, 0.3226, 0.3226], ["Al", "8c", 0.25, 0.25, 0.25]]}}, "notes_on_the_results": {"notes": ["The YPt₂ in the mixture lies 45 meV per atom below a measured form, which is in space group Fd-3m (COD 2310882).", "The relaxed crystal is itself among the listed phases, and the Materials Project or the COD lists a sample in its space group.", "No lower state came from starting with parallel spins."]}, "run_times": {"relaxation_and_ground_state": ["Our DFT code, r²SCAN single point, 3 runs (23 atoms): from 15 s (5×5×5 k-mesh, light settings) to 25 s (6×6×6 k-mesh) on 4 vCPUs (AMD EPYC), summing to 59 s.", "Our DFT code, r²SCAN single point, 2 runs (23 atoms, 5×5×5 k-mesh, spin-polarised, light settings): 7 to 12 s each on 16 vCPUs (AMD EPYC).", "Our DFT code, r²SCAN relaxation (23 atoms, 5×5×5 k-mesh, 5 steps): 11 s on 16 vCPUs (AMD EPYC).", "Our DFT code, r²SCAN single point with band energies (23 atoms, 5×5×5 k-mesh, bands at 29 k-points): 15 s on 16 vCPUs (AMD EPYC).", "Our DFT code, r²SCAN single point with density of states (23 atoms, 4×4×4 k-mesh, 8×8×8 k-mesh for the density of states): 11 s on 16 vCPUs (AMD EPYC).", "Our DFT code, r²SCAN+SOC single point with density of states (23 atoms, 4×4×4 k-mesh, 8×8×8 k-mesh for the density of states): 33 s on 16 vCPUs (AMD EPYC).", "Together these used 28 vCPU-minutes."]}}